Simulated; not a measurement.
{"formula": "LiB(OH)4", "space_group": "Pbca", "property": "refractive index and optical absorption", "method": {"name": "r²SCAN by independent particles, moved to HSE06's gap, without excitons, local fields, phonons or spin–orbit coupling", "program": "dft", "known_error": "In our tests on 54 crystals with direct gaps over 1.2 eV, it missed the refractive index measured below the gap by 3% on average, while Abbe numbers were about a quarter too high, and absorption near the edge was often only half the measured."}, "notes": ["The onsets share the error of HSE06's gap. In our tests on 19 crystals other than halides to which it gave over 6 eV, HSE06 missed the measured gap, mostly an edge of absorption, by 0.65 eV on average, and was usually too narrow.", "The remaining notes are on the crystal's structure and ground state.", "The gap in r²SCAN is typically 20 to 30% too narrow, by our tests."], "values": {"refractive_index_at_long_wavelengths": 1.5, "electronic_permittivity": 2.26, "refractive_index_at_589_nm": 1.51, "refractive_index_at_589_nm_by_polarisation": {"along a": 1.53, "along b": 1.5, "along c": 1.5}, "birefringence_at_long_wavelengths": 0.03, "birefringence_at_589_nm": 0.031, "abbe_number": 92, "onset_of_direct_absorption_at_1_per_μm_eV": 8.16, "onset_above_band_gap_eV": 0.6, "onset_of_direct_absorption_at_10_per_μm_eV": 8.59, "direct_absorption_at_589_nm_per_μm": 0, "efficiency_of_an_ideal_solar_cell_0.5_μm_thick_by_direct_absorption_percent": 0.0}, "structure": {"cell": {"a": 7.851, "b": 8.479, "c": 9.143}, "sites": [["Li", "8c", 0.1295, 0.1259, 0.1982], ["H", "8c", -0.0128, 0.6141, 0.7551], ["H", "8c", 0.0797, 0.2157, 0.9264], ["H", "8c", 0.1048, 0.5343, 0.0871], ["H", "8c", 0.139, 0.6077, 0.4658], ["B", "8c", 0.1716, 0.6622, 0.9076], ["O", "8c", 0.0667, 0.6921, 0.429], ["O", "8c", 0.0738, 0.5578, 0.8123], ["O", "8c", 0.162, 0.2079, 0.8455], ["O", "8c", 0.2085, 0.5797, 0.0458]], "relaxed_in": "r²SCAN", "starting_structure": "a measured one from the Crystallography Open Database"}, "ground_state": {"method": "r²SCAN", "program": "dft", "energy_above_hull_meV_per_atom": 0, "magnetic_order": "none"}, "notes_on_the_results": {"notes": ["Every transition is moved up by 1.33 eV, which makes the least direct gap 7.56 eV, as in HSE06. That is also its band gap.", "The transition across r²SCAN's least direct gap, at Γ, is weak: its Kane energy 2|p|²/m is 0.02 eV, as a mean over polarisations (0.05 along a, 0.00 along b and 0.00 along c). The first transition at that point whose mean Kane energy is 1 eV or more lies 0.60 eV higher.", "Direct absorption that is under 1 per μm, but can still matter in a thick piece, begins at the least direct gap of 7.56 eV.", "Some polarisation reaches 1 per μm at 8.14 eV, and at 8.29 eV all of them do, a spread of 0.15 eV. By axis, it is first reached at 8.29 eV along a, 8.17 eV along b and 8.14 eV along c."]}, "run_times": {"this_property": ["HSE06 single point with band energies (80 atoms, 8 k-points, bands at 4 k-points): 28 s on 16 vCPUs (AMD EPYC).", "r²SCAN single point with independent-particle optics (80 atoms, 36 k-points, 311 bands, k·p interpolation between the k-points): 66 s on 16 vCPUs (AMD EPYC).", "r²SCAN single point with independent-particle optics (80 atoms, 36 k-points, 1 k-point for the optics, 126 empty bands): 22 s on 16 vCPUs (AMD EPYC).", "Together these used 31 vCPU-minutes."]}}